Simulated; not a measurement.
{"formula": "Ga2AlTe3", "space_group": "C2/m", "property": "electronic permittivity and Born charges", "method": {"name": "HSE06 perturbation theory, with the ions held, on the structure from r²SCAN+rVV10", "program": "dft", "known_error": "In our tests of HSE06 on 19 crystals without moments, the electronic permittivity was typically 2% from the measured one, and at worst 35% too low."}, "notes": ["Those differ slightly, which adds to the error of any difference between the runs, and can by itself fail a check.", "The indices and the reflectance, at normal incidence, hold well below the gap and above the vibrations, and the polarisability is by Clausius and Mossotti's relation. A single permittivity is a mean over directions, and the single index and the reflectance follow from the mean electronic permittivity. The principal indices are listed lowest first, and the birefringence is their spread.", "Tensors have x along a and y in the plane of a and b, and a Born tensor is that of the atom at its site's listed position, with a row for each direction of the field. An element's sites are numbered in the structure's order.", "The structure's stability wasn't tested in HSE06.", "The values leave out spin–orbit coupling.", "The remaining notes are on the crystal's structure and ground state.", "The gap in r²SCAN+rVV10 is typically 20 to 30% too narrow, by our tests."], "structure": {"cell": {"a": 17.776, "b": 4.091, "c": 10.638, "beta": 106.62}, "sites": [["Ga", "4i", 0.0625, 0, 0.0847], ["Ga", "4i", 0.3576, 0, 0.5861], ["Al", "4i", 0.2568, 0, 0.7044], ["Te", "4i", 0.0433, 0, 0.3246], ["Te", "4i", 0.342, 0, 0.3282], ["Te", "4i", 0.3471, 0, 0.9498]], "relaxed_in": "r²SCAN+rVV10", "starting_structure": "a calculated one, made by putting other elements into a structure from the Materials Project or the Crystallography Open Database and relaxing it with the learned potential PET-OMat"}, "values": {"electronic_permittivity": 7.75, "refractive_index": 2.78, "principal_refractive_indices": [2.528, 2.898, 2.91], "birefringence": 0.382, "reflectance_below_the_gap": 0.222, "electronic_polarisability_Å3_per_formula_unit": 30.6, "electronic_permittivity_tensor": [[6.81, 0, 0.82], [0, 8.47, 0], [0.82, 0, 7.97]], "born_charges_e": [{"site": "Ga1", "mean": 1.73, "tensor": [[1.18, 0, 0.39], [0, 2.19, 0], [0.39, 0, 1.83]]}, {"site": "Ga2", "mean": 1.57, "tensor": [[0.58, 0, 0.47], [0, 2.15, 0], [0.37, 0, 1.99]]}, {"site": "Al", "mean": 1.77, "tensor": [[1.41, 0, 0.71], [0, 2.24, 0], [0.81, 0, 1.66]]}, {"site": "Te1", "mean": -1.72, "tensor": [[-0.92, 0, -0.59], [0, -2.24, 0], [-0.17, 0, -1.99]]}, {"site": "Te2", "mean": -1.58, "tensor": [[-0.84, 0, -0.46], [0, -2.14, 0], [-0.43, 0, -1.75]]}, {"site": "Te3", "mean": -1.78, "tensor": [[-1.41, 0, -0.53], [0, -2.21, 0], [-0.97, 0, -1.74]]}]}, "ground_state": {"method": "r²SCAN+rVV10", "program": "dft", "energy_above_hull_meV_per_atom": 0, "magnetic_order": "none"}, "notes_on_the_results": {"notes": ["The field's first k-mesh was too coarse, so HSE06's response is from a finer one.", "Light that passes straight through the layers has indices of 2.897 and 2.910, which differ by 0.013."]}, "run_times": {"this_property": ["HSE06 single point (12 atoms, 15 k-points): 14 s on 16 vCPUs (AMD EPYC).", "HSE06 DFPT permittivity and Born charges with their ground state (12 atoms, 15 k-points): 12 min on 32 vCPUs (AMD EPYC).", "r²SCAN DFPT permittivity and Born charges with their ground state (12 atoms, 15 k-points): 67 s on 16 vCPUs (AMD EPYC).", "r²SCAN DFPT permittivity and Born charges with their ground state (12 atoms, 60 k-points, further k-points of its own for the field's response): 7.9 min on 4 vCPUs (Intel Xeon Platinum 8124M).", "HSE06 DFPT permittivity and Born charges with their ground state (12 atoms, 60 k-points, further k-points of its own for the field's response): 4.0 min on 32 vCPUs (AMD EPYC).", "Together these used 9.2 vCPU-hours."]}}